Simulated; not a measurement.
{"formula": "C13H16N2O2", "space_group": "Cc", "property": "band gap", "method": {"name": "HSE06, without phonons or spin–orbit coupling, but for the values that name the coupling", "program": "dft", "known_error": "In our tests on crystals of molecules or rare-gas atoms, HSE06's gap was 2 to 4.6 eV narrower than our G₀W₀'s and 3.8 narrower than one measured band gap, though 0.3 above one edge of absorption."}, "notes": ["Coordinates of k are in the reciprocal axes of the conventional cell."], "values": {"band_gap_eV": 4.02, "gap_type": "direct", "valence_top_at": "zone-boundary point k = (0.5, 0.5, 0)", "conduction_bottom_at": "zone-boundary point k = (0.5, 0.5, 0)", "least_direct_gap_eV": 4.02, "band_gap_with_spin_orbit_eV": 4.02}, "structure": {"cell": {"a": 18.077, "b": 5.048, "c": 12.788, "beta": 102.32}, "sites": [["C", "4a", 0, -0.0124, 0], ["C", "4a", 0.0152, 0.1353, 0.6945], ["C", "4a", 0.0848, 0.0574, 0.0197], ["C", "4a", 0.1002, 0.0702, 0.7137], ["C", "4a", 0.1303, 0.106, 0.6117], ["C", "4a", 0.2253, 0.4087, 0.4073], ["C", "4a", 0.2481, 0.4063, 0.3098], ["C", "4a", 0.2576, 0.4107, 0.9849], ["C", "4a", 0.3001, 0.4109, 0.7892], ["C", "4a", 0.3112, 0.2248, 0.967], ["C", "4a", 0.331, 0.2219, 0.866], ["C", "4a", 0.3449, 0.0533, 0.0587], ["C", "4a", 0.474, 0.4724, 0.6026], ["H", "4a", 0.1051, 0.0277, 0.946], ["H", "4a", 0.0919, 0.2688, 0.039], ["H", "4a", 0.1079, 0.1364, 0.2403], ["H", "4a", 0.1264, 0.3163, 0.5893], ["H", "4a", 0.1321, 0.1939, 0.778], ["H", "4a", 0.1904, 0.054, 0.6257], ["H", "4a", 0.1846, 0.2653, 0.4236], ["H", "4a", 0.2269, 0.2575, 0.2499], ["H", "4a", 0.243, 0.4101, 0.0627], ["H", "4a", 0.3197, 0.4154, 0.7149], ["H", "4a", 0.3712, 0.0176, 0.764], ["H", "4a", 0.4015, 0.1553, 0.4647], ["H", "4a", 0.4677, 0.3993, 0.4329], ["H", "4a", 0.4928, 0.2783, 0.9772], ["H", "4a", 0.5068, 0.1534, 0.1755], ["H", "4a", 0.4923, 0.4066, 0.2651], ["O", "4a", 0.3293, 0.0869, 0.1477], ["O", "4a", 0.381, 0.0435, 0.8438], ["N", "4a", 0.394, 0.1348, 0.541], ["N", "4a", 0.4275, 0.297, 0.623]], "relaxed_in": "r²SCAN+rVV10", "starting_structure": "a measured one from the Crystallography Open Database"}, "ground_state": {"method": "r²SCAN+rVV10", "program": "dft", "energy_above_hull_meV_per_atom": 169, "band_gap_eV": 3.23, "magnetic_order": "none"}, "notes_on_the_results": {"notes": ["Spin–orbit coupling doesn't change the gap in r²SCAN on this structure, and so is taken not to change HSE06's.", "The remaining notes are on the crystal's structure and ground state.", "Its volume ends 8% smaller than in the measured structure from which it began. The calculation leaves out thermal and zero-point expansion."]}, "run_times": {"this_property": ["HSE06 single point with band energies (66 atoms, 10 k-points, bands at 4 k-points): 34 s on 16 vCPUs (AMD EPYC).", "r²SCAN single point, 2 runs (66 atoms): 12 s (25 k-points) and 32 s (80 k-points) on 16 vCPUs (AMD EPYC).", "r²SCAN single point with band energies, 2 runs (66 atoms, 25 k-points): 19 s (bands at 25 k-points) and 32 s (bands at 56 k-points) on 16 vCPUs (AMD EPYC).", "r²SCAN+SOC single point with band energies (66 atoms, 25 k-points, with a search for the band edges over many further k-points): 1.7 min on 16 vCPUs (AMD EPYC).", "Together these used 62 vCPU-minutes.", "Of these, the runs added for a study of the band edges with spin–orbit coupling (methods run: r²SCAN, r²SCAN+SOC) used 53 vCPU-minutes.", "A calculation may also rest on runs that weren't added for it."]}}